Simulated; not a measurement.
{"formula": "HfNbV4", "space_group": "F-43m", "property": "relaxed structure and formation energy", "method": {"name": "r²SCAN", "program": "dft", "known_error": "On magnetic metals in our tests, it missed measured formation enthalpies by 0.08 eV per atom and volumes by 2% on average. Its competing phases and elements may have used any of our builds. Put on one zero, their energies agreed within 0.13 meV per atom in nine of ten, but about one magnetic run in fifty ended in another state."}, "notes": ["A learned potential took the relaxation's first steps, and DFT finished it. No distortion of lower symmetry was looked for, except any that an order of spins or orbitals brings, so the crystal may be unstable against one.", "The values with spin–orbit coupling rest on a further run, with no atom moved and the spins started along c. All the others leave it out.", "The hull is built from a list of measured and predicted phases of these elements, in the same method. Most of those were relaxed by a learned potential and then loosely by DFT, which in a few left the potential's cell as it was.", "In our tests the cohesive energies of 22 transition metals missed by 0.4 eV per atom on average, and a compound carries its elements' errors in proportion.", "The states at the Fermi level are averaged over about 0.1 eV.", "The formation energy is relative to hcp Hf, bcc Nb and bcc V.", "Our list of phases has no other structure of this formula, so none was compared."], "caution": "Some of these results are doubtful; see the notes after them.", "structure": {"cell": {"a": 7.208}, "sites": [["Hf", "4a", 0, 0, 0], ["Nb", "4c", 0.25, 0.25, 0.25], ["V", "16e", 0.6252, 0.6252, 0.6252]], "relaxed_in": "r²SCAN", "before_relaxation": {"source": "a calculated one from the Alexandria database", "space_group": "F-43m", "cell": {"a": 7.232}, "sites": [["Hf", "4a", 0, 0, 0], ["Nb", "4c", 0.25, 0.25, 0.25], ["V", "16e", 0.6253, 0.6253, 0.6253]]}}, "values": {"formation_energy_eV_per_atom": -0.001, "energy_above_hull_meV_per_atom": 30, "cohesive_energy_eV_per_atom": 5.25, "band_gap_eV": 0.0, "states_at_fermi_level_per_eV_per_atom": 1.47, "unenhanced_sommerfeld_coefficient_mJ_per_K2_per_mol_of_atoms": 3.46, "density_g_per_cm3": 8.43, "volume_Å3_per_atom": 15.61, "magnetic_order": "ferromagnetic", "kind_of_order_is_decided_in_this_method": false, "net_moment_μB_per_formula_unit": 1.83, "formation_energy_with_spin_orbit_eV_per_atom": -0.006, "band_gap_with_spin_orbit_eV": 0.0, "states_at_fermi_level_with_spin_orbit_per_eV_per_atom": 1.58, "dimensions_of_bonding": 3, "is_polar": false, "nearest_neighbours_Å": {"V–V": 2.54, "Hf–V": 2.99, "Nb–V": 2.99}, "neighbours": {"Hf": "12 V at 2.99 Å and 4 Nb at 3.12 Å", "Nb": "12 V at 2.99 Å and 4 Hf at 3.12 Å", "V": "6 V (3 at 2.54 and 3 at 2.55 Å), 3 Hf at 2.99 Å and 3 Nb at 2.99 Å [icosahedron]"}, "lowest_mixture_of_other_formulas": [{"formula": "NbV2", "space_group": "P6_3/mmc", "share_of_atoms": 0.5, "formation_energy_eV_per_atom": -0.063, "structure_is_by_analogy": true}, {"formula": "V", "share_of_atoms": 0.333}, {"formula": "Hf", "share_of_atoms": 0.167}], "energy_above_that_mixture_meV_per_atom": 30}, "notes_on_the_results": {"notes": ["The magnetic order is undecided, since the lowest states are too close to rank with confidence. DFT often gives a metal weak moments that the real one lacks, so this one's may not be real."]}, "run_times": {"relaxation_and_ground_state": ["The learned potential PET-OMat, first guess at the structure, which DFT may not use (6 atoms): 7 s on 4 vCPUs (AMD EPYC).", "r²SCAN single point, 12 runs: from 6 s (6 atoms, 7×7×7 k-mesh, light settings) to 67 s (12 atoms, 216 k-points, spin-polarised, light settings) on 4 vCPUs, summing to 5.6 min.", "r²SCAN single point (6 atoms, 1,024 k-points, spin-polarised): 26 s on 16 vCPUs (AMD EPYC).", "r²SCAN relaxation (6 atoms, 432 k-points, spin-polarised, 4 steps): 18 s on 4 vCPUs (AMD EPYC).", "r²SCAN relaxation, 2 runs (6 atoms, 1,024 k-points, spin-polarised, 9 steps): 75 to 77 s each on 16 vCPUs (AMD EPYC).", "r²SCAN single point with band energies (6 atoms, 1,024 k-points, bands at 96 k-points, spin-polarised): 25 s on 4 vCPUs (AMD EPYC).", "r²SCAN single point with density of states (6 atoms, 6×6×6 k-mesh, 12×12×12 k-mesh for the density of states, spin-polarised): 18 s on 4 vCPUs (AMD EPYC).", "r²SCAN+SOC single point with density of states (6 atoms, 6×6×6 k-mesh, 12×12×12 k-mesh for the density of states): 25 s on 16 vCPUs (AMD EPYC).", "Together these used 81 vCPU-minutes."]}}